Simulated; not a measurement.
{"material": "Ge₀.₈₇₅Sn₀.₁₂₅/Si₀.₃₇₅Ge₀.₆₂₅ on Ge(001)", "family": "junctions of silicon, germanium and tin", "design": {"substrate": "Ge", "face": "001", "first": "Ge0.875Sn0.125", "second": "Si0.375Ge0.625"}, "junction": "Ge₀.₈₇₅Sn₀.₁₂₅/Si₀.₃₇₅Ge₀.₆₂₅ on Ge(001)", "substrate": "Ge", "face": "001", "method": "VASP 6.6.1, with our DFT code for larger cells. Each layer is strained to the substrate's lattice and relaxed in r²SCAN+rVV10. Its band edges are HSE06's, plus the shift that spin–orbit coupling gives the valence edge in r²SCAN. A superlattice of the two, relaxed in r²SCAN, lines them up. An alloy's conduction edge is the centre of its lowest unfolded valley. An alloy's valence edge comes from the centre of its cell's three top levels, split again by the standard three-band formula, with its parents' calculated splitting under this strain and the cell's own strength of spin–orbit coupling. For both layers, our DFT code then relaxed the small cell and several random ones of 256 atoms in r²SCAN+rVV10, under the same strain, and calculated their levels in HSE06. The random cells' mean edges take the place of the small cell's. They are lined up with that cell by the mean potential at their atoms. The two programs' energies are matched at the small cell's highest filled and lowest empty levels, and our DFT code's unfolded weights are scaled to match VASP's in the small cell. The superlattice, the spin–orbit shift and the structures that are shown are the small cell's. In each random cell, the top levels that the strain leaves within 0.1 eV of the highest are averaged and split again, and a valley's centre leaves out levels over 1 eV above its median.", "check_against_measurements": {"summary": "Against 19 measured junctions on (001), the barrier for holes missed by 0.10 eV on average, which passed narrowly. Most were measured by only one laboratory each, 17 have pure silicon as one side, and only three differ in tin, by up to 10%. The four barriers for electrons all join silicon to alloys with at most 35% germanium, so those in germanium-rich or tin alloys are unchecked, as are junctions of germanium with its tin alloys, the (110) face and the gaps.", "properties": {"barrier for holes": {"bar": "met", "least_change_taken_as_resolved": "0.2 eV"}, "barrier for electrons": {"bar": "missed, with only four measured junctions against the six needed, though those were 0.05 eV off on average", "least_change_taken_as_resolved": "0.2 eV"}}}, "limits": "The atoms are at rest and the interfaces abrupt. Each layer is taken as coherent and uniform, whether or not it could be grown so. This method's gaps are mostly too small, by up to about 0.3 eV in cubic III–V compounds, 0.5 in cubic II–VI ones and 0.9 in ZnO, so it can close a narrow gap that is really open. The random cells' standard errors are only from the scatter between them, and their edges aren't known to have converged with their size. A widely spread valley's centre is only a rough stand-in for a band edge, since real states lie below it. It depends a little on how the two programs' energies are matched, and on how far up its levels are counted. Alloys of very unlike anions can have partly localised states above their valence edge. The check against measurements was made without the larger cells, so it doesn't test that step.", "definition": "A barrier is the step in energy that a carrier meets in passing from the first layer into the second, as the mean of the superlattice's two interfaces. For electrons it is the second layer's conduction edge less the first's, and for holes the first layer's valence edge less the second's.", "barriers_eV": {"HSE06": {"electrons": -0.169, "holes": 0.353}, "HSE06 with spin–orbit coupling": {"electrons": -0.169, "holes": 0.441}}, "alignment_as_calculated": "of type II, with electrons in the second layer and holes in the first, whose edges lie 0.29 eV apart, though its smaller barrier is near enough to zero for the method's error to change the type", "first_layer": {"material": "Ge0.875Sn0.125", "cell": "one special quasirandom structure of 32 atoms, and 4 random cells of 256 for its edges", "unstrained_a_by_Vegards_law_A": 5.761, "mean_strain_in_plane_percent": -1.93, "strain_along_growth_axis_percent": 1.65, "mean_tensile_stress_in_plane_GPa": -2.8, "mean_bond_lengths_A": {"Ge–Ge": 2.447, "Ge–Sn": 2.571, "Sn–Sn": 2.697}, "band_gap_eV": {"HSE06": 0.58, "HSE06 with spin–orbit coupling": 0.461}, "standard_errors_of_the_random_cells_mean_eV": {"valence_edge": 0.002, "conduction_edge": 0.005, "gap": 0.006}, "HSE06_valleys_above_conduction_edge_eV": {"Γ": [0.0], "L": [0.01, 0.01, 0.01, 0.01], "Δ": [0.17, 0.17, 0.5], "X": [0.35, 0.35, 0.64]}, "splitting_of_top_two_valence_bands_from_its_parents_under_this_strain_eV": 0.136, "small_cells_own_highest_level_above_the_valence_edge_eV": 0.048, "structure_before_relaxing": {"cell_A": [[7.99, 0.0, 0.0], [0.0, 7.99, 0.0], [0.0, 0.0, 11.735]], "symbols": ["Ge", "Ge", "Ge", "Ge", "Ge", "Ge", "Ge", "Ge", "Ge", "Ge", "Ge", "Ge", "Ge", "Ge", "Ge", "Ge", "Ge", "Ge", "Ge", "Sn", "Ge", "Sn", "Ge", "Sn", "Ge", "Ge", "Ge", "Ge", "Ge", "Ge", "Sn", "Ge"], "positions_A": [[0.0, 0.0, 0.733], [1.998, 0.0, 2.2], [1.998, 1.998, 3.667], [0.0, 1.998, 5.134], [0.0, 0.0, 6.601], [1.998, 0.0, 8.068], [1.998, 1.998, 9.534], [0.0, 1.998, 11.001], [0.0, 3.995, 0.733], [1.998, 3.995, 2.2], [1.998, 5.993, 3.667], [0.0, 5.993, 5.134], [0.0, 3.995, 6.601], [1.998, 3.995, 8.068], [1.998, 5.993, 9.534], [0.0, 5.993, 11.001], [3.995, 0.0, 0.733], [5.993, 0.0, 2.2], [5.993, 1.998, 3.667], [3.995, 1.998, 5.134], [3.995, 0.0, 6.601], [5.993, 0.0, 8.068], [5.993, 1.998, 9.534], [3.995, 1.998, 11.001], [3.995, 3.995, 0.733], [5.993, 3.995, 2.2], [5.993, 5.993, 3.667], [3.995, 5.993, 5.134], [3.995, 3.995, 6.601], [5.993, 3.995, 8.068], [5.993, 5.993, 9.534], [3.995, 5.993, 11.001]]}, "structure_after_relaxing": {"cell_A": [[7.99, 0.0, 0.0], [0.0, 7.99, 0.0], [0.0, 0.0, 11.712]], "symbols": ["Ge", "Ge", "Ge", "Ge", "Ge", "Ge", "Ge", "Ge", "Ge", "Ge", "Ge", "Ge", "Ge", "Ge", "Ge", "Ge", "Ge", "Ge", "Ge", "Sn", "Ge", "Sn", "Ge", "Sn", "Ge", "Ge", "Ge", "Ge", "Ge", "Ge", "Sn", "Ge"], "positions_A": [[0.02, 0.006, 0.732], [1.967, -0.015, 2.223], [1.915, 2.012, 3.563], [0.033, 2.015, 5.069], [0.098, -0.003, 6.455], [1.953, -0.037, 8.044], [1.918, 1.993, 9.43], [0.024, 2.018, 10.984], [0.035, 3.998, 0.75], [1.966, 4.008, 2.219], [1.982, 5.972, 3.661], [0.018, 5.975, 5.095], [0.021, 4.0, 6.54], [1.968, 4.025, 8.056], [1.974, 5.991, 9.549], [0.099, 5.985, 11.084], [3.979, -0.062, 0.837], [6.026, -0.032, 2.197], [6.079, 1.995, 3.583], [3.969, 2.009, 5.083], [3.879, -0.085, 6.565], [6.019, 0.05, 7.967], [6.087, 2.092, 9.501], [3.985, 2.011, 10.991], [3.965, 4.057, 0.856], [6.026, 4.023, 2.197], [6.011, 5.99, 3.683], [3.978, 5.966, 5.108], [3.983, 4.06, 6.649], [6.031, 3.966, 7.98], [5.994, 5.922, 9.635], [3.88, 5.98, 11.099]]}}, "second_layer": {"material": "Si0.375Ge0.625", "cell": "one special quasirandom structure of 32 atoms, and 4 random cells of 256 for its edges", "unstrained_a_by_Vegards_law_A": 5.568, "mean_strain_in_plane_percent": 1.47, "strain_along_growth_axis_percent": -1.3, "mean_tensile_stress_in_plane_GPa": 2.4, "mean_bond_lengths_A": {"Ge–Ge": 2.454, "Si–Ge": 2.413, "Si–Si": 2.381}, "band_gap_eV": {"HSE06": 0.764, "HSE06 with spin–orbit coupling": 0.733}, "standard_errors_of_the_random_cells_mean_eV": {"valence_edge": 0.001, "conduction_edge": 0.001, "gap": 0.002}, "HSE06_valleys_above_conduction_edge_eV": {"Δ": [0.24, 0.24, 0.0], "X": [0.38, 0.38, 0.18], "L": [0.3, 0.3, 0.3, 0.3], "Γ": [0.98]}, "splitting_of_top_two_valence_bands_from_its_parents_under_this_strain_eV": 0.155, "small_cells_own_highest_level_above_the_valence_edge_eV": -0.005, "structure_before_relaxing": {"cell_A": [[7.99, 0.0, 0.0], [0.0, 7.99, 0.0], [0.0, 0.0, 10.984]], "symbols": ["Si", "Ge", "Ge", "Ge", "Ge", "Ge", "Si", "Ge", "Si", "Ge", "Si", "Ge", "Ge", "Ge", "Ge", "Ge", "Si", "Si", "Si", "Ge", "Ge", "Ge", "Ge", "Si", "Si", "Ge", "Ge", "Si", "Ge", "Si", "Ge", "Si"], "positions_A": [[0.0, 0.0, 0.686], [1.998, 0.0, 2.06], [1.998, 1.998, 3.432], [0.0, 1.998, 4.806], [0.0, 0.0, 6.179], [1.998, 0.0, 7.552], [1.998, 1.998, 8.925], [0.0, 1.998, 10.298], [0.0, 3.995, 0.686], [1.998, 3.995, 2.06], [1.998, 5.993, 3.432], [0.0, 5.993, 4.806], [0.0, 3.995, 6.179], [1.998, 3.995, 7.552], [1.998, 5.993, 8.925], [0.0, 5.993, 10.298], [3.995, 0.0, 0.686], [5.993, 0.0, 2.06], [5.993, 1.998, 3.432], [3.995, 1.998, 4.806], [3.995, 0.0, 6.179], [5.993, 0.0, 7.552], [5.993, 1.998, 8.925], [3.995, 1.998, 10.298], [3.995, 3.995, 0.686], [5.993, 3.995, 2.06], [5.993, 5.993, 3.432], [3.995, 5.993, 4.806], [3.995, 3.995, 6.179], [5.993, 3.995, 7.552], [5.993, 5.993, 8.925], [3.995, 5.993, 10.298]]}, "structure_after_relaxing": {"cell_A": [[7.99, 0.0, 0.0], [0.0, 7.99, 0.0], [0.0, 0.0, 10.991]], "symbols": ["Si", "Ge", "Ge", "Ge", "Ge", "Ge", "Si", "Ge", "Si", "Ge", "Si", "Ge", "Ge", "Ge", "Ge", "Ge", "Si", "Si", "Si", "Ge", "Ge", "Ge", "Ge", "Si", "Si", "Ge", "Ge", "Si", "Ge", "Si", "Ge", "Si"], "positions_A": [[-0.025, 0.001, 0.714], [2.009, -0.031, 2.034], [2.001, 2.001, 3.412], [-0.035, 1.997, 4.776], [0.004, 0.003, 6.19], [2.011, 0.027, 7.591], [2.029, 1.995, 8.975], [0.024, 1.998, 10.331], [0.003, 3.995, 0.7], [2.009, 4.027, 2.033], [2.027, 5.989, 3.433], [0.023, 5.992, 4.783], [-0.027, 3.991, 6.207], [2.012, 3.968, 7.59], [2.024, 5.996, 8.983], [-0.013, 5.992, 10.356], [4.021, 0.004, 0.665], [5.982, 0.026, 2.026], [5.989, 1.972, 3.383], [4.031, 1.997, 4.773], [3.991, -0.024, 6.152], [5.979, -0.008, 7.568], [5.961, 2.026, 8.946], [3.973, 1.999, 10.33], [3.991, 3.992, 0.651], [5.981, 3.968, 2.026], [5.963, 6.02, 3.405], [3.974, 5.992, 4.779], [4.023, 4.019, 6.168], [5.98, 4.003, 7.566], [5.964, 5.964, 8.953], [4.007, 5.992, 10.352]]}}, "superlattice_before_relaxing": {"cell_A": [[7.99, 0.0, 0.0], [0.0, 7.99, 0.0], [0.0, 0.0, 34.054]], "symbols": ["Ge", "Ge", "Ge", "Ge", "Ge", "Ge", "Ge", "Ge", "Ge", "Ge", "Ge", "Ge", "Ge", "Ge", "Ge", "Ge", "Ge", "Ge", "Ge", "Sn", "Ge", "Sn", "Ge", "Sn", "Ge", "Ge", "Ge", "Ge", "Ge", "Ge", "Sn", "Ge", "Ge", "Ge", "Ge", "Ge", "Ge", "Ge", "Ge", "Ge", "Ge", "Ge", "Ge", "Sn", "Ge", "Ge", "Ge", "Ge", "Si", "Ge", "Ge", "Ge", "Ge", "Ge", "Si", "Ge", "Si", "Ge", "Si", "Ge", "Ge", "Ge", "Ge", "Ge", "Si", "Si", "Si", "Ge", "Ge", "Ge", "Ge", "Si", "Si", "Ge", "Ge", "Si", "Ge", "Si", "Ge", "Si", "Si", "Ge", "Ge", "Ge", "Si", "Ge", "Si", "Ge", "Si", "Si", "Si", "Ge", "Si", "Ge", "Ge", "Si"], "positions_A": [[0.02, 0.006, 0.732], [1.967, 7.975, 2.223], [1.915, 2.012, 3.563], [0.033, 2.015, 5.069], [0.098, 7.987, 6.455], [1.953, 7.953, 8.044], [1.918, 1.993, 9.43], [0.024, 2.018, 10.984], [0.035, 3.998, 0.75], [1.966, 4.008, 2.219], [1.982, 5.972, 3.661], [0.018, 5.975, 5.095], [0.021, 4.0, 6.54], [1.968, 4.025, 8.056], [1.974, 5.991, 9.549], [0.099, 5.985, 11.084], [3.979, 7.928, 0.837], [6.026, 7.958, 2.197], [6.079, 1.995, 3.583], [3.969, 2.009, 5.083], [3.879, 7.906, 6.565], [6.019, 0.05, 7.967], [6.087, 2.092, 9.501], [3.985, 2.011, 10.991], [3.965, 4.057, 0.856], [6.026, 4.023, 2.197], [6.011, 5.99, 3.683], [3.978, 5.966, 5.108], [3.983, 4.06, 6.649], [6.031, 3.966, 7.98], [5.994, 5.922, 9.635], [3.88, 5.98, 11.099], [0.02, 0.006, 12.444], [1.967, 7.975, 13.934], [1.915, 2.012, 15.275], [0.033, 2.015, 16.781], [0.035, 3.998, 12.461], [1.966, 4.008, 13.93], [1.982, 5.972, 15.373], [0.018, 5.975, 16.807], [3.979, 7.928, 12.548], [6.026, 7.958, 13.908], [6.079, 1.995, 15.295], [3.969, 2.009, 16.795], [3.965, 4.057, 12.567], [6.026, 4.023, 13.908], [6.011, 5.99, 15.394], [3.978, 5.966, 16.82], [7.965, 0.001, 18.281], [2.009, 7.959, 19.601], [2.001, 2.001, 20.98], [7.955, 1.997, 22.344], [0.004, 0.003, 23.758], [2.011, 0.027, 25.158], [2.029, 1.995, 26.542], [0.024, 1.998, 27.898], [0.003, 3.995, 18.267], [2.009, 4.027, 19.601], [2.027, 5.989, 21.001], [0.023, 5.992, 22.35], [7.963, 3.991, 23.774], [2.012, 3.968, 25.157], [2.024, 5.996, 26.551], [7.977, 5.992, 27.924], [4.021, 0.004, 18.232], [5.982, 0.026, 19.594], [5.989, 1.972, 20.95], [4.031, 1.997, 22.341], [3.991, 7.966, 23.719], [5.979, 7.982, 25.135], [5.961, 2.026, 26.513], [3.973, 1.999, 27.897], [3.991, 3.992, 18.218], [5.981, 3.968, 19.594], [5.963, 6.02, 20.973], [3.974, 5.992, 22.346], [4.023, 4.019, 23.736], [5.98, 4.003, 25.134], [5.964, 5.964, 26.52], [4.007, 5.992, 27.92], [7.965, 0.001, 29.272], [2.009, 7.959, 30.592], [2.001, 2.001, 31.97], [7.955, 1.997, 33.335], [0.003, 3.995, 29.258], [2.009, 4.027, 30.591], [2.027, 5.989, 31.991], [0.023, 5.992, 33.341], [4.021, 0.004, 29.223], [5.982, 0.026, 30.585], [5.989, 1.972, 31.941], [4.031, 1.997, 33.332], [3.991, 3.992, 29.209], [5.981, 3.968, 30.585], [5.963, 6.02, 31.963], [3.974, 5.992, 33.337]]}, "superlattice_after_relaxing": {"cell_A": [[7.99, 0.0, 0.0], [0.0, 7.99, 0.0], [0.0, 0.0, 34.054]], "symbols": ["Ge", "Ge", "Ge", "Ge", "Ge", "Ge", "Ge", "Ge", "Ge", "Ge", "Ge", "Ge", "Ge", "Ge", "Ge", "Ge", "Ge", "Ge", "Ge", "Sn", "Ge", "Sn", "Ge", "Sn", "Ge", "Ge", "Ge", "Ge", "Ge", "Ge", "Sn", "Ge", "Ge", "Ge", "Ge", "Ge", "Ge", "Ge", "Ge", "Ge", "Ge", "Ge", "Ge", "Sn", "Ge", "Ge", "Ge", "Ge", "Si", "Ge", "Ge", "Ge", "Ge", "Ge", "Si", "Ge", "Si", "Ge", "Si", "Ge", "Ge", "Ge", "Ge", "Ge", "Si", "Si", "Si", "Ge", "Ge", "Ge", "Ge", "Si", "Si", "Ge", "Ge", "Si", "Ge", "Si", "Ge", "Si", "Si", "Ge", "Ge", "Ge", "Si", "Ge", "Si", "Ge", "Si", "Si", "Si", "Ge", "Si", "Ge", "Ge", "Si"], "positions_A": [[-0.006, -0.037, 0.751], [1.988, 7.961, 2.169], [1.92, 2.026, 3.483], [0.049, 2.018, 5.026], [0.104, 7.982, 6.415], [1.947, 7.952, 8.026], [1.915, 1.993, 9.411], [0.03, 2.022, 10.975], [-0.025, 4.024, 0.715], [1.986, 4.02, 2.1], [2.008, 5.957, 3.604], [0.028, 5.968, 5.042], [0.026, 4.0, 6.508], [1.964, 4.024, 8.038], [1.971, 5.989, 9.535], [0.104, 5.98, 11.079], [4.003, 7.955, 0.763], [6.006, 7.956, 2.195], [6.075, 1.994, 3.57], [3.953, 2.013, 5.05], [3.87, 7.911, 6.542], [6.02, 0.051, 7.942], [6.088, 2.094, 9.489], [3.978, 2.017, 10.982], [4.019, 4.023, 0.73], [6.005, 4.02, 2.187], [5.985, 5.986, 3.668], [3.97, 5.959, 5.099], [3.978, 4.053, 6.634], [6.033, 3.966, 7.959], [5.991, 5.92, 9.627], [3.871, 5.975, 11.099], [0.022, 0.01, 12.429], [1.959, 7.986, 13.935], [1.904, 1.981, 15.343], [-0.02, 1.989, 16.825], [0.051, 3.995, 12.471], [1.958, 4.005, 13.998], [1.971, 6.015, 15.412], [-0.019, 6.006, 16.841], [3.971, 7.932, 12.541], [6.029, 7.963, 13.885], [6.08, 1.997, 15.269], [4.011, 1.989, 16.817], [3.943, 4.053, 12.584], [6.027, 4.026, 13.891], [6.02, 5.997, 15.362], [4.015, 6.008, 16.806], [7.954, -0.004, 18.223], [1.985, 7.942, 19.589], [2.0, 2.008, 20.945], [7.957, 2.0, 22.331], [0.009, 0.015, 23.773], [2.017, 0.033, 25.176], [2.034, 1.996, 26.568], [0.027, 2.0, 27.927], [-0.009, 4.004, 18.186], [1.985, 4.049, 19.567], [2.0, 5.986, 21.007], [0.032, 5.989, 22.394], [7.967, 3.979, 23.793], [2.017, 3.963, 25.175], [2.027, 5.995, 26.57], [7.979, 5.99, 27.952], [4.03, -0.094, 18.285], [6.004, -0.002, 19.598], [5.992, 1.976, 20.923], [4.03, 2.001, 22.321], [3.989, 7.969, 23.716], [5.977, 7.985, 25.148], [5.96, 2.026, 26.536], [3.975, 2.0, 27.923], [4.003, 4.094, 18.245], [6.005, 3.999, 19.585], [5.996, 6.019, 21.002], [3.972, 5.991, 22.337], [4.023, 4.018, 23.737], [5.978, 3.998, 25.148], [5.965, 5.962, 26.54], [4.008, 5.99, 27.947], [7.968, 0.002, 29.303], [2.016, 7.961, 30.625], [2.006, 1.99, 32.029], [7.952, 1.982, 33.399], [0.008, 3.992, 29.299], [2.017, 4.021, 30.641], [2.041, 5.996, 32.03], [0.013, 6.001, 33.34], [4.022, 0.007, 29.248], [5.979, 0.03, 30.612], [5.987, 1.963, 31.993], [4.036, 1.982, 33.408], [3.992, 3.987, 29.243], [5.979, 3.96, 30.624], [5.952, 6.024, 31.983], [3.987, 6.001, 33.396]]}, "run_times": ["r²SCAN+rVV10 relaxation of the 32-atom cell in our DFT code, 2 runs (32 atoms): 18 to 19 s each on 16 vCPUs (AMD EPYC, Intel Xeon).", "HSE06 levels of the 32-atom cell in our DFT code, 2 runs (32 atoms): 31 to 63 s each on 16 vCPUs (Intel Xeon).", "r²SCAN+rVV10 relaxation of a random cell of 256 atoms in our DFT code, 8 runs (256 atoms): 278 to 453 s each on 32 vCPUs (AMD EPYC, Intel Xeon).", "HSE06 levels of a random cell of 256 atoms in our DFT code, 4 runs (256 atoms): 26 to 32 s each on one H200.", "HSE06 levels of a random cell of 256 atoms in our DFT code, 4 runs (256 atoms): 26 to 30 s each on one H100."]}